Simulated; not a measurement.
{"formula": "NaGa2PaCl8", "space_group": "P2/m", "property": "band gap", "method": {"name": "HSE06, without phonons or spin–orbit coupling, but for the values that name the coupling", "program": "dft", "known_error": "In our three tests on gaps that end in an empty f level, HSE06 without spin–orbit coupling lay 0 to 1.1 eV above the measured optical gap."}, "notes": ["The change that spin–orbit coupling makes to the gap is from HSE06 made self-consistent with it.", "Coordinates of k are in the reciprocal axes of the conventional cell.", "The remaining notes are on the crystal's structure and ground state.", "Few compounds of Pa have been made, so a missing competing phase is likelier than usual."], "structure": {"cell": {"a": 6.458, "b": 8.284, "c": 6.773, "beta": 94.67}, "sites": [["Na", "1a", 0, 0, 0], ["Ga", "2l", 0.5, 0.2242, 0.5], ["Pa", "1b", 0, 0.5, 0], ["Cl", "2m", 0.358, 0, 0.2576], ["Cl", "2n", 0.3492, 0.5, 0.1936], ["Cl", "4o", 0.1207, 0.2751, 0.7719]], "relaxed_in": "r²SCAN+rVV10", "starting_structure": "a calculated one from the Alexandria database"}, "values": {"band_gap_eV": 1.85, "gap_type": "direct", "valence_top_at": "zone-boundary point k = (0, 0, 0.5)", "conduction_bottom_at": "zone-boundary point k = (0, 0, 0.5)", "least_direct_gap_eV": 1.85, "band_gap_with_spin_orbit_eV": 1.67, "least_direct_gap_with_spin_orbit_eV": 1.67}, "ground_state": {"method": "r²SCAN+rVV10", "program": "dft", "energy_above_hull_meV_per_atom": 137, "band_gap_eV": 0.88, "band_gap_with_spin_orbit_eV": 0.74, "magnetic_order": "none"}, "notes_on_the_results": {"notes": ["The conduction bands are as low at the zone-boundary point k = (0.5, 0, −0.5), to within 0.01 eV."]}, "run_times": {"this_property": ["HSE06 single point with band energies (12 atoms, 54 k-points, bands at 6 k-points): 2.1 min on 32 vCPUs (Intel Xeon).", "HSE06 single point with band energies (12 atoms, 12 k-points, bands at 2 k-points): 55 s on 16 vCPUs (Intel Xeon).", "HSE06+SOC single point with band energies (12 atoms, 12 k-points, bands at 2 k-points): 10 min on 16 vCPUs (Intel Xeon).", "Together these used 4.2 vCPU-hours."]}}